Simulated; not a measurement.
{"formula": "NaCu3TiTe4", "space_group": "P-43m", "property": "spin–orbit splittings at the band edges", "method": {"name": "r²SCAN with spin–orbit coupling", "program": "dft", "known_error": "In our tests on 11 semiconductors with no atom heavier than tellurium, r²SCAN's split-off energies were typically 5% under the measured ones (in Carrier and Wei, arXiv:cond-mat/0403409), while its gaps are usually too narrow, and its spin splittings have had only one test against measurement (Sakano et al., arXiv:1205.3005)."}, "notes": ["The bands, and so the gap, were made self-consistent with spin–orbit coupling, with no atom moved.", "The remaining notes are on the crystal's structure and ground state.", "r²SCAN+rVV10 puts Cu's and Ag's filled d levels too high, so such a compound's gap is typically 0.6 to 1.1 eV too narrow, and can close."], "structure": {"cell": {"a": 6.218}, "sites": [["Na", "1a", 0, 0, 0], ["Cu", "3c", 0, 0.5, 0.5], ["Ti", "1b", 0.5, 0.5, 0.5], ["Te", "4e", 0.2619, 0.2619, 0.2619]], "relaxed_in": "r²SCAN+rVV10", "starting_structure": "a calculated one from the Open Quantum Materials Database"}, "values": {"r²SCAN_gap_without_the_coupling_eV": 1.3, "r²SCAN_gap_with_the_coupling_eV": 1.24, "valence_top_at": "R", "conduction_bottom_at": "X", "valence_split_off_energy_eV": 0.21, "valence_spin_splitting_meV": 0, "conduction_spin_splitting_meV": 0, "conduction_spin_splitting_coefficient_α_eV_Å": "under 0.05"}, "ground_state": {"method": "r²SCAN+rVV10", "program": "dft", "energy_above_hull_meV_per_atom": 62, "magnetic_order": "none"}, "notes_on_the_results": {"notes": ["Without the coupling, the valence edge at R is a threefold level. With it, the edge there is fourfold, counting spins, and a twofold level lies 205 meV lower, which is the split-off energy.", "Without the coupling, the conduction edge isn't a threefold level that lies clear of the other bands, so it gets no split-off energy.", "Spins at the valence edge: the band's two branches lie within 1 meV of each other. At R the level is fourfold, or nearly, so no one linear coefficient describes it.", "Spins at the conduction edge: the band's two branches lie within 1 meV of each other. Near X they have no splitting that is linear in k, or one with a coefficient under 0.05 eV Å. The fit gives about 0.022, which is too small to be resolved here."]}, "run_times": {"this_property": ["r²SCAN single point, 2 runs (9 atoms): 10 s (54 k-points) and 13 s (256 k-points) on 4 vCPUs (Intel Xeon).", "r²SCAN single point with band energies, 4 runs (9 atoms, 54 k-points): from 12 s (bands at 10 k-points) to 13 s (bands at 7 k-points) on 4 vCPUs (Intel Xeon), summing to 50 s.", "r²SCAN+SOC single point with band energies (9 atoms, 54 k-points, with a search for the band edges over many further k-points): 13 s on 16 vCPUs (AMD EPYC).", "Together these used 8.3 vCPU-minutes."]}}